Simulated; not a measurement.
{"formula": "Ho3Ru2Ge3", "space_group": "Cmcm", "property": "optical response and colour of a metal", "method": {"name": "r²SCAN", "program": "our DFT code", "known_error": "In our tests on 21 metals, its reflectance near 633 nm missed the measured one by 4 percentage points in the median, but by 19 to 28 in copper, TiN and AuAl₂, and in an earlier test by 38 in VN."}, "notes": ["The spectrum is that of independent particles, without local fields or spin–orbit coupling. The free electrons' damping isn't calculated, but taken as 0.1 eV. The transitions between bands are smeared by 0.1 eV, and their lifetimes, which would smooth peaks and dips, are left out.", "A reflectance is a flat surface's at normal incidence, and the colour is that of its mirror reflection in daylight. They and ε are means over polarisations. The film is free-standing and has that mean ε, and the sunlight is AM1.5G. The sphere is far smaller than the wavelength, and a value for a range is a mean over photon energy.", "The 4f electrons of Ho are held in the core, so every transition from or to them is missing.", "The lowest plasmon is taken as the first energy at which ε₁ rises through zero with an ε₂ under 2, or under 5 if that zero is sharp. The strongest peak of energy loss can lie far higher. Over 8 eV ε₁ often grazes zero, so the plasmon can be many eV wide, and another zero could have counted. Its energy hasn't been tested against measurement.", "The remaining notes are on the crystal's structure and ground state.", "Ho is calculated as trivalent, with its 4f electrons held in the core, so their moment and levels are left out. Its PAW file is pslibrary's, regenerated with an added f projector that was set by agreement with VASP."], "structure": {"cell": {"a": 4.23, "b": 10.752, "c": 13.846}, "sites": [["Ho", "4c", 0, 0.1468, 0.25], ["Ho", "8f", 0, 0.4209, 0.1125], ["Ru", "8f", 0, 0.2866, 0.5822], ["Ge", "4c", 0, 0.8362, 0.25], ["Ge", "8f", 0, 0.1164, 0.0406]], "relaxed_in": "r²SCAN", "starting_structure": "a calculated one from the Materials Project"}, "values": {"unscreened_plasma_energy_of_free_electrons_eV": 2.22, "least_unscreened_plasma_energy_over_polarisations_eV": 1.83, "polarisation_of_plasmon_and_onset": "along a", "lowest_plasmon_eV": 16.96, "interband_onset_eV": null, "reflectance_percent": {"450 nm": 43, "550 nm": 44, "633 nm": 45, "650 nm": 45}, "permittivity_at_633_nm": {"ε1": 3.8, "ε2": 15}, "interband_ε2": {"0.5 eV": 18, "0.75 eV": 26, "1 eV": 31, "1.25 eV": 27, "1.5 eV": 22, "2 eV": 14, "3 eV": 13, "5 eV": 8.3}, "colour_CIELAB": {"L*": 72, "a*": 1, "b*": 1, "C*": 1}, "sunlight_absorbed_by_an_opaque_piece_percent": 51, "daylight_through_a_10_nm_film_percent": 32, "width_of_hyperbolic_range_eV": 0.0, "absorption_of_a_small_sphere_in_water_um2_per_um3": {"400 to 700 nm": 14, "700 to 1350 nm": 5.3}, "mean_interband_ε2_from_800_to_2500_nm": 26}, "ground_state": {"method": "r²SCAN", "program": "our DFT code", "energy_above_hull_meV_per_atom": 12, "magnetic_order_without_4f_moments": "none"}, "notes_on_the_results": {"notes": ["The free electrons' plasma energy is 2.22 eV (2.8 along a, 1.8 along b and 1.9 along c). The plasmon is given for light polarised along a, where the crystal conducts best. That polarisation's ε₁ first rises through zero at 0.42 eV, but with an ε₂ of 29 that is too damped to count as a plasmon. The lowest zero that is sharp, or has little loss, is the plasmon at 16.96 eV.", "Up to 8 eV, the mean ε₂ of the transitions between bands has a local peak of 32 at 1.0 eV. For light polarised along a, the ε₂ of the transitions between bands is already over 1 at 0.3 eV, the lowest energy that is looked at, so no onset is given. A clear window, in which it stays under 1 just above the plasmon, is looked for only where the plasmon lies under 5 eV.", "At 633 nm, by axis, ε is 3.1 + 18i along a, 6.3 + 11i along b and 2.0 + 15i along c. Depending on the polarisation, it reflects 49% along a, 38% along b and 47% along c, a contrast of 11 points.", "The absorption of a small sphere of it in water has no strong, clear peak between 0.5 and 5 eV, but rises to 45 μm² per μm³ by 5 eV. The sphere's plasmon needs ε₁ near −3.5 and a small ε₂.", "From 6.40 eV to 7.43 eV, ε₁ is negative for one polarisation and positive for another, and that is the widest of several such stretches. But to count as hyperbolic it has to be larger in size than ε₂ in both, and no such range is 0.05 eV wide. Within that stretch it comes nearest at 7.24 eV, where ε is −1.8 + 7.7i along a, −0.76 + 7.7i along b and 0.53 + 6.5i along c."]}, "run_times": {"this_property": ["Our DFT code, r²SCAN single point with independent-particle optics (16 atoms, 192 k-points, 141 empty bands): 70 min on 4 vCPUs (AMD EPYC)."]}}